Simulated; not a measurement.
{"formula": "Ca2Pd3Ge", "space_group": "R-3m", "property": "phonon-limited electrical resistivity", "method": {"name": "Harmonic phonons and their coupling to the electrons by linear response in r²SCAN, without spin–orbit coupling, and then the Boltzmann equation, whose result our own script scales to the converged plasma energy", "program": "dft", "known_error": "In our tests it gave 0.35 to 1.6 times the measured resistivities of 37 compounds, and typically 0.85 times."}, "notes": ["The mesh of phonons stands for a supercell 12 Å wide. The electrons' smearing of 0.4 eV, with which the phonons were calculated, can hide a weak charge-density wave. For the sums over the Fermi surface, the phonons and their coupling were interpolated onto a much denser mesh.", "The resistivity that is given without an axis is the inverse of the conductivity's mean over directions, the mean free path is a mean too, and the plasma energy a root mean square.", "In our tests on 20 superconductors, λ in r²SCAN was typically 1.5 times the value inferred from experiment."], "caution": "Some of these results are doubtful; see the notes after them.", "structure": {"cell": {"a": 5.614, "c": 12.318}, "sites": [["Ca", "6c", 0, 0, 0.3716], ["Pd", "9d", 0.5, 0, 0.5], ["Ge", "3a", 0, 0, 0]], "relaxed_in": "r²SCAN", "starting_structure": "a calculated one from the Materials Project"}, "values": {"resistivity_300K_microohm_cm": 13, "resistivity_by_axis_300K_microohm_cm": {"a": 18, "c": 9.0}, "resistivity_rise_300K_percent_per_K": 0.35, "resistivity_77K_microohm_cm": 2.4, "resistivity_of_8nm_wire_along_best_of_three_axes_300K_microohm_cm": 22, "current_weighted_mean_free_path_300K_nm": 16, "drude_lifetime_300K_fs": 21, "electronic_thermal_conductivity_by_wiedemann_franz_300K_W_per_m_K": 55, "plasma_energy_eV": 4.2, "plasma_energy_by_axis_eV": {"a": 3.5, "c": 5.3}, "root_mean_square_fermi_speed_1e6_m_per_s": 0.68, "states_of_both_spins_at_fermi_level_per_eV_per_atom": 0.27, "electron_phonon_coupling_lambda": 0.2, "transport_electron_phonon_coupling": 0.21, "phonon_energy_below_which_half_of_the_transport_coupling_lies_meV": 14, "phonon_energy_below_which_half_of_the_resistivity_at_77K_lies_meV": 13}, "ground_state": {"method": "r²SCAN", "program": "dft", "energy_above_hull_meV_per_atom": 0, "magnetic_order": "none"}, "notes_on_the_results": {"notes": ["In μΩ cm, the resistivity is 1207 times the transport coupling, λ_tr, over the square of the plasma energy in eV, times 0.97 for how fully 300 K excites the phonons, and times 0.98 for the rest: the current favours the states that scatter least, and the bands change within kT of the Fermi level. The rise with temperature and the value at 77 K are by Ziman's formula, which at 77 K lay 10 to 80% above the full Boltzmann equation in our tests.", "The wire is a square one along c, the best of three directions at right angles, whose walls scatter every electron diffusely. Wires in other directions may differ: in our two tests on cubic metals, they gave up to 7% more in NiAl, and about twice as much in ReO₃.", "The mean free path isn't scaled to the converged plasma energy, and its convergence with the mesh for the Fermi surface wasn't checked. With an eighth of the points on the mesh for the Fermi surface, the resistivity comes out 3% lower, and changes by up to 4% along single directions, and the wire's differs by 5%. The full mesh's density of states is within 3% of the converged one. The phonons' own mesh wasn't refined. At q = (0, 0, 1.5) and q = (0.5, 0, 0.5) in the reciprocal axes of the cell that is given, where a distortion would double the primitive cell, the phonons are merely interpolated, so an instability there could be missed."]}, "run_times": {"this_property": ["r²SCAN single point, 2 runs (6 atoms): 7 s (80 k-points) and 14 s (784 k-points) on 4 vCPUs (AMD EPYC).", "r²SCAN relaxation (6 atoms, 7×7×7 k-mesh, 4 steps): 12 s on 4 vCPUs (AMD EPYC).", "r²SCAN DFPT electron–phonon coupling with its ground state, Boltzmann resistivity and Eliashberg equations (6 atoms, 432 k-points, 16-point q-mesh, 8,192-point fine k- and q-mesh): 32 min on 60 vCPUs (AMD EPYC).", "Together these used 32 vCPU-hours."]}}